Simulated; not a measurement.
{"formula": "Sc0.246Y0.754N", "space_group": "Fm-3m", "property": "random alloy", "of": {"alloy": "Sc1-xYxN", "x": 0.754}, "method": {"name": "r²SCAN on a special quasirandom cell of 130 atoms, at 0 K and without the entropy of mixing; the gap is HSE06's without spin–orbit coupling, self-consistent on one k-point, plus what a dense mesh adds in the end members, and with degenerate band edges averaged", "program": "The DFT code, and icet 4.0 for the arrangement", "known_error": "In our tests on 150 semiconductors to which it gave 1 to 4 eV, HSE06 missed the measured gap by 0.3 eV on average, and was up to about 1 eV too narrow in ionic ones; in 15 alloys, mostly of tetrahedral semiconductors, its bowing was 0.2 eV off on average."}, "notes": ["The gap with spin–orbit coupling is HSE06's, less the 0.02 eV that the coupling takes from the end members' gaps in r²SCAN, in proportion.", "The distances are means over each shared site's 6 nearest atoms.", "The formation energy is relative to hcp Sc (ferromagnetic in r²SCAN, unlike the real metal; the moments lower it by about 40 meV per atom), hcp Y (ferromagnetic in r²SCAN, unlike the real metal; the moments lower it by about 40 meV per atom) and N₂ molecules.", "Our list of phases has no other structure of this formula, so none was compared."], "values": {"band_gap_eV": 1.08, "band_gap_with_spin_orbit_eV": 1.06, "gap_type": "indirect", "valence_top_at": "Γ", "conduction_bottom_at": "X", "least_direct_gap_eV": 1.62, "bowing_at_this_x_eV": -0.13, "end_members_gaps_in_this_structure_eV": {"ScN": 0.92, "YN": 1.1}, "mixing_energy_meV_per_atom": 47.0, "interaction_parameter_eV_per_shared_site": 0.506, "formation_energy_eV_per_atom": -1.966, "density_g_per_cm3": 5.51, "volume_Å3_per_atom": 13.89, "volume_above_vegards_law_percent": 0.6, "mean_nearest_neighbour_distances_Å": {"Sc–N": 2.35, "Y–N": 2.42}}, "structure": {"cell": {"a": 4.807}, "sites": [[{"Sc": 0.246, "Y": 0.754}, "4a", 0, 0, 0], ["N", "4b", 0.5, 0.5, 0.5]], "relaxed_in": "r²SCAN", "starting_structure": "one between the relaxed ScN and YN, both begun in the structure of ScN, which is a measured one from the Crystallography Open Database"}, "ground_state": {"method": "r²SCAN", "program": "dft", "energy_above_hull_meV_per_atom": 47}, "notes_on_the_results": {"notes": ["The structure is the supercell's average, in ScN's symmetry, and the atoms lie up to 0.13 Å from its sites. A learned potential took the relaxation's first steps, and DFT finished it."]}, "run_times": {"this_property": ["r²SCAN single point, 10 runs (2 atoms): from 2 s (7×7×7 k-mesh, spin-polarised) to 6 s (520 k-points) on 4 vCPUs (AMD EPYC), summing to 34 s.", "r²SCAN relaxation, 2 runs (2 atoms, 9×9×9 k-mesh, 4 steps): 2 to 5 s each on 4 vCPUs (AMD EPYC).", "r²SCAN relaxation (130 atoms, 2×2×2 k-mesh, 4 steps): 2.0 min on 16 vCPUs (AMD EPYC).", "r²SCAN single point with band energies, 6 runs (2 atoms): from 2 s (10×10×10 k-mesh, bands at 12 k-points) to 4 s (65 k-points, bands at 2 k-points) on 4 vCPUs (AMD EPYC), summing to 21 s.", "r²SCAN single point with band energies (130 atoms, 1 k-point, bands at 4 k-points): 40 s on 16 vCPUs (AMD EPYC).", "The learned potential PET-MAD, first guess at the structure, which DFT may not use (2 atoms): 16 s on 4 vCPUs (AMD EPYC).", "The learned potential PET-MAD, relaxations of the shaken end members, with the choice of their supercell (130 atoms): 33 s on 4 vCPUs (Intel Xeon).", "HSE06 single point with band energies, 4 runs (2 atoms, bands at 2 k-points): from 5 s to 10 s (both of those: 65 k-points) on 16 vCPUs (AMD EPYC), summing to 33 s.", "icet and the learned potential PET-MAD, search for a special quasirandom structure, and its relaxation to start DFT from (130 atoms): 35 s on 4 vCPUs (Intel Xeon).", "r²SCAN+SOC single point with band energies, 2 runs (2 atoms, 65 k-points, bands at 2 k-points): 5 to 6 s each on 4 vCPUs (AMD EPYC).", "HSE06 single point with unfolded bands (130 atoms, 1 k-point, bands at 2 k-points): 26 min on 16 vCPUs (AMD EPYC).", "Together these used 8.0 vCPU-hours.", "Its runs, timed or not, include those on its pure end members."]}}